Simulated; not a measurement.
{"formula": "Y4In3Ga", "space_group": "P4/mmm", "property": "plasma frequency and Fermi velocity", "method": {"name": "r²SCAN", "program": "The DFT code and BoltzTraP2 26.3.1", "known_error": "In our tests on 28 metals, its plasma frequencies missed the measured ones by 13% in the median and were mostly too high, most of all in the magnets Fe and FeSn, at 1.7 and 2.6 times the measured."}, "notes": ["BoltzTraP2 interpolated the bands from 266 irreducible k-points. The sums over the Fermi surface are at 300 K, without spin–orbit coupling. The plasma frequency is Drude's, unscreened. All electrons are taken to have one mean free path λ, which isn't calculated. Correlations that make electrons heavier are left out."], "caution": "The crystal's structure or ground state is in some doubt; see the notes after the results.", "values": {"plasma_frequency_eV": 3.56, "rms_fermi_velocity_1e5_m_per_s": 5.37, "resistivity_times_mean_free_path_1e-16_ohm_m2": 24.1, "lowest_plasma_frequency_eV": 2.98, "highest_plasma_frequency_eV": 3.82, "resistivity_times_mean_free_path_along_best_axis_1e-16_ohm_m2": 21.4, "resistivity_times_mean_free_path_along_worst_axis_1e-16_ohm_m2": 32.5}, "structure": {"cell": {"a": 3.664, "c": 15.194}, "sites": [["Y", "2g", 0, 0, 0.129], ["Y", "2g", 0, 0, 0.386], ["In", "1c", 0.5, 0.5, 0], ["In", "2h", 0.5, 0.5, 0.257], ["Ga", "1d", 0.5, 0.5, 0.5]], "relaxed_in": "r²SCAN", "starting_structure": "a calculated one from the Alexandria database"}, "ground_state": {"method": "r²SCAN", "program": "dft", "energy_above_hull_meV_per_atom": 48, "magnetic_order": "none"}, "notes_on_the_results": {"notes": ["The plasma frequency is 3.82 eV in the ab plane and 2.98 along c, with a root mean square of 3.56. On their own k-mesh, these sums have 0.43 states per eV and atom at the Fermi level.", "The resistivity times λ is 21.4 × 10⁻¹⁶ Ω m² in the ab plane and 32.5 along c, with a harmonic mean of 24.1.", "The remaining notes are on the crystal's structure and ground state.", "Started from a learned potential's guess instead, DFT relaxes the crystal into another form, with space group P4/mmm and 25.46 Å³ per atom, which is 5 meV per atom lower.", "Another structure of this formula, one built by analogy with a form of Y₄GaGe₃, in space group Pmm2, lies 31 meV per atom below the crystal."]}, "run_times": {"this_property": ["r²SCAN single point with band energies, 2 runs (8 atoms, 256 k-points): 20 s (bands at 56 k-points) and 21 s (bands at 110 k-points) on 4 vCPUs (Intel Xeon).", "r²SCAN single point with band energies, 3 runs (8 atoms, 256 k-points): from 12 s (bands at 266 k-points) to 18 s (bands at 320 k-points) on 16 vCPUs (Intel Xeon), summing to 45 s.", "BoltzTraP2, band interpolation and Boltzmann transport, 3 runs (8 atoms, 9 bands): from 7 s (56 irreducible k-points) to 14 s (266 irreducible k-points) on 4 vCPUs (AMD EPYC), summing to 35 s.", "Together these used 17 vCPU-minutes."]}}